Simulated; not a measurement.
{"formula": "SrZnSbF", "space_group": "P4/nmm", "property": "lattice thermal conductivity", "of": {"temperature_K": 300}, "method": {"name": "the phonons' Boltzmann equation with three-phonon, four-phonon and isotope scattering, and wave-like tunnelling between branches, on forces from r²SCAN", "program": "The DFT code, phono3py 4.13 and FourPhonon 1.3, with our own scripts for the force constants", "known_error": "In our test of r²SCAN near 300 K on 44 crystals that are bonded in three dimensions, it lay typically 13% above single crystals' measured values and 50% above polycrystals', and one in ten was off by a factor of 2."}, "notes": ["The crystal is taken as perfectly ordered, and any mixing of its elements on one kind of site, as in a solid solution, would usually lower the conductivity, and greatly if their masses differ widely.", "The conductivity is a mean over directions, for the perfect lattice as it is at 0 K, whether or not that survives to this temperature.", "The force constants were fitted to the forces in 90 randomly displaced supercells, without the long-range forces of Born charges, for which the crystal's gap in r²SCAN is too narrow.", "The strongest bonds set the cubic forces' share, which says little of a loosely held atom.", "The carriers' medians are weighted by the heat that each mode carries, and that of the free path needn't be the product of the other two. These medians follow whichever modes still carry the heat, so more scattering can raise them.", "The carriers' speed along a direction is only its part that way, and the figures that name no direction are of the mean.", "Branches are counted from the lowest at each wavevector.", "The phonons' mesh has 1,183 wavevectors, and a listed mode's share of the heat is that of all its equivalent wavevectors together. The modes nearest Γ also stand for the longer waves that the mesh misses, so their shares, and those of the lowest frequencies, depend on the mesh.", "Tunnelling between branches is in the conductivity, and is left out of the shares of the heat and of the medians.", "The grains' walls are taken to scatter every phonon. The values by axis within one grain have the bulk crystal's tunnelling.", "Wavevectors q are in the reciprocal axes of the conventional cell.", "The values leave out spin–orbit coupling.", "The remaining notes are on the crystal's structure and ground state.", "With spin–orbit coupling a gap in r²SCAN is usually too narrow, so it needn't be nearer the real one than the gap without."], "caution": "Some of these results are doubtful; see the notes after them.", "values": {"conductivity_W_per_m_K": 2.5, "conductivity_by_axis_W_per_m_K": {"a": 3.1, "b": 3.1, "c": 1.2}, "isotopically_pure_conductivity_W_per_m_K": 2.5, "conductivity_in_100_nm_grains_W_per_m_K": 1.9, "conductivity_by_axis_within_one_100_nm_grain_W_per_m_K": {"a": 2.4, "b": 2.4, "c": 0.92}, "frequency_below_which_heat_is_carried_in_100_nm_grains_cm-1": {"50%": 52, "90%": 136}, "percent_of_heat_by_the_lowest_three_branches_in_100_nm_grains": 54, "lattice_thermal_diffusivity_mm2_per_s": 1.4, "isochoric_heat_capacity_MJ_per_m3_K": 1.81, "heat_carriers": {"median_free_path_nm": 12, "median_speed_km_per_s": 1.8, "median_lifetime_ps": 6.1, "percent_of_heat_capacity_that_carries_half_the_heat": 2.3}, "heat_carriers_along_the_best_direction": {"median_speed_km_per_s": 1.6, "median_lifetime_ps": 5.6, "percent_of_heat_capacity_that_carries_half_the_heat": 1.3}, "heat_carriers_along_the_worst_direction": {"median_speed_km_per_s": 1.3, "median_lifetime_ps": 6.9, "percent_of_heat_capacity_that_carries_half_the_heat": 0.73}, "frequency_below_which_heat_is_carried_cm-1": {"50%": 46, "90%": 104}, "percent_of_heat_by_frequency_cm-1": {"0 to 20": 10, "20 to 40": 35, "40 to 60": 22, "60 to 80": 15, "80 to 100": 8, "100 to 120": 2, "120 to 140": 1, "140 to 160": 2, "160 to 180": 1, "over 180": 5}, "percent_of_heat_by_branch": {"1": 15, "2": 22, "3": 26, "4": 10, "5": 9, "6": 4, "7 to 24": 15}, "modes_that_carry_the_most_heat": [{"branch": 3, "at": "q = (1/13, 0, 0)", "equivalent_wavevectors": 4, "frequency_cm-1": 26, "speed_km_per_s": 4.3, "lifetime_ps": 53, "percent_of_heat": 6.6}, {"branch": 3, "at": "q = (1/13, 0, 1/7)", "equivalent_wavevectors": 8, "frequency_cm-1": 30, "speed_km_per_s": 4.2, "lifetime_ps": 17, "percent_of_heat": 3.2}, {"branch": 3, "at": "q = (0, 0, 1/7)", "equivalent_wavevectors": 2, "frequency_cm-1": 15, "speed_km_per_s": 2.9, "lifetime_ps": 110, "percent_of_heat": 2.6}, {"branch": 2, "at": "q = (1/13, 1/13, 1/7)", "equivalent_wavevectors": 8, "frequency_cm-1": 24, "speed_km_per_s": 2.6, "lifetime_ps": 31, "percent_of_heat": 2.1}, {"branch": 3, "at": "q = (1/13, 1/13, 0)", "equivalent_wavevectors": 4, "frequency_cm-1": 31, "speed_km_per_s": 3.5, "lifetime_ps": 27, "percent_of_heat": 1.9}, {"branch": 2, "at": "q = (1/13, 1/13, 0)", "equivalent_wavevectors": 4, "frequency_cm-1": 23, "speed_km_per_s": 2.6, "lifetime_ps": 47, "percent_of_heat": 1.7}, {"branch": 2, "at": "q = (1/13, 0, 0)", "equivalent_wavevectors": 4, "frequency_cm-1": 11, "speed_km_per_s": 2.2, "lifetime_ps": 43, "percent_of_heat": 1.5}, {"branch": 2, "at": "q = (2/13, 1/13, 1/7)", "equivalent_wavevectors": 16, "frequency_cm-1": 31, "speed_km_per_s": 2.7, "lifetime_ps": 11, "percent_of_heat": 1.4}], "heat_capacity_weighted_anharmonic_linewidth_percent_of_frequency": 3.1, "cubic_forces_at_classical_thermal_displacements_percent_of_harmonic": 25, "four_phonon_percent_of_heat_carrying_phonons_scattering": 14, "tunnelling_percent_of_conductivity": 5}, "structure": {"origin_choice": 2, "cell": {"a": 4.296, "c": 9.467}, "sites": [["Sr", "2c", 0.25, 0.25, 0.3619], ["Zn", "2a", 0.75, 0.25, 0], ["Sb", "2c", 0.25, 0.25, 0.8227], ["F", "2b", 0.75, 0.25, 0.5]], "relaxed_in": "r²SCAN", "starting_structure": "a calculated one from the Materials Project"}, "ground_state": {"method": "r²SCAN", "program": "dft", "energy_above_hull_meV_per_atom": 0, "magnetic_order": "none"}, "notes_on_the_results": {"notes": ["These force constants put the top of the spectrum at 290 cm⁻¹, where frozen waves give 316, so the fit is doubtful.", "The conductivity would be 18% higher without four-phonon scattering, and 3% lower in the relaxation-time approximation.", "Our own correction for the longest sound waves, which phono3py's mesh samples poorly, gives 9% of the conductivity.", "Tunnelling isn't calculated again for the mean values without four-phonon scattering, with one isotope of each element and in grains, but is held at 0.13 W/(m K).", "By the fitted force constants, the lowest optical mode at Γ is 40 cm⁻¹, moving the atoms mostly perpendicular to c, with 69% of its kinetic energy on Sb and 26% on Zn; and the lowest mode of the waves that double the cell, at Z, is 13 cm⁻¹, moving the atoms mostly perpendicular to c, with 44% of its kinetic energy on Sb, 37% on Sr and 12% on Zn. Under 40 cm⁻¹ the fit can be off by tens of cm⁻¹, and can hide a weak instability.", "A separate calculation of its harmonic spectrum, by frozen waves, found no imaginary mode at its own wavevectors.", "The remaining notes are on the crystal's structure and ground state.", "In r²SCAN, a gap as narrow as this crystal's is often half the real one, or less."]}, "run_times": {"this_property": ["Drawing of randomly displaced supercells: 1 s on 4 vCPUs (Intel Xeon).", "r²SCAN single point, 94 runs: from 11 s (24 atoms, 36 k-points) to 65 s (40 atoms, 4×4×4 k-mesh) on 16 vCPUs (AMD EPYC), summing to 41 min.", "phono3py and FourPhonon, phonon Boltzmann transport with three-phonon scattering and randomly sampled four-phonon processes, after a fit of force constants to given forces (8 atoms, 1,183 three-phonon q-points): 2.1 min on 16 vCPUs (Intel Xeon).", "Together these used 11 vCPU-hours."]}}